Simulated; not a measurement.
{"formula": "WNi12Ga3", "space_group": "P4/mmm", "property": "Bader charges", "method": {"name": "r²SCAN, with Bader's analysis of the density", "program": "our DFT code", "known_error": "In our tests on over 100 crystals, our DFT code's and VASP's mean charges of an element differed by 0.01 e in the median, and by about 0.3 e at most, in perchlorates, where our DFT code's match a calculation with all the electrons."}, "notes": ["Sites are numbered by element in the order of the structure's list, and are given only where an element's atoms differ by 0.05 e or more.", "A Bader charge is not an oxidation state: in a salt it's usually smaller, and in an alloy it also counts how the atoms share the space.", "Our own script averages the atoms' charges, and gives any maximum of the density on a bond between two like atoms of a non-metal or metalloid to those atoms.", "Electrons between the atoms, as in an electride, count as an atom's unless the density has a maximum there.", "The values leave out spin–orbit coupling."], "caution": "The crystal's structure or ground state is in some doubt; see the notes after the results.", "values": {"mean_charges_e": {"W": 0.87, "Ni": -0.18, "Ga": 0.44}, "charges_of_unlike_sites_e": {"Ni1": -0.26, "Ni2": -0.13, "Ni3": -0.17, "Ni4": -0.2, "Ni5": -0.16}, "mean_basin_volumes_Å3": {"W": 13.1, "Ni": 11.1, "Ga": 11.1}}, "structure": {"cell": {"a": 3.561, "c": 14.13}, "sites": [["W", "1a", 0, 0, 0], ["Ni", "1c", 0.5, 0.5, 0], ["Ni", "1d", 0.5, 0.5, 0.5], ["Ni", "2h", 0.5, 0.5, 0.2503], ["Ni", "4i", 0, 0.5, 0.1247], ["Ni", "4i", 0, 0.5, 0.3765], ["Ga", "1b", 0, 0, 0.5], ["Ga", "2g", 0, 0, 0.2555]], "relaxed_in": "r²SCAN", "starting_structure": "a calculated one from the Alexandria database"}, "ground_state": {"method": "r²SCAN", "program": "our DFT code", "energy_above_hull_meV_per_atom": 0, "magnetic_order": "ferromagnetic", "kind_of_order_is_decided_in_this_method": false}, "notes_on_the_results": {"notes": ["The remaining notes are on the crystal's structure and ground state.", "The magnetic order is undecided, since the lowest states are too close to rank with confidence. DFT often gives a metal weak moments that the real one lacks, so this one's may not be real."]}, "run_times": {"this_property": ["Our DFT code, r²SCAN single point with Bader charges (16 atoms, 1,352 k-points, spin-polarised): 90 s on 16 vCPUs (AMD EPYC)."]}}